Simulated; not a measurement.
{"formula": "CaAl12O19", "space_group": "P6_3mc", "property": "effective masses", "method": {"name": "r²SCAN without spin–orbit coupling or phonons, as the bare bands' conductivity masses, averaged over each edge's carriers at 300 K", "program": "The DFT code and BoltzTraP2 26.3.1", "known_error": "In our tests against HSE06 with spin–orbit coupling, r²SCAN's mean masses were 8% off for the electrons of 12 semiconductors and 13% off for the holes of nine, which were mostly too light."}, "notes": ["A carrier's mass is the harmonic mean over directions.", "The distance to the next band is the least at one k-point, among the states within 0.1 eV of the edge.", "Values are capped at 50 mₑ. A heavier mass is only rough, and the interpolation's noise can make it far too light.", "The remaining notes are on the crystal's structure and ground state.", "The gap in r²SCAN is typically 20 to 30% too narrow, by our tests."], "structure": {"cell": {"a": 5.557, "c": 21.905}, "sites": [["Ca", "2b", "1/3", "2/3", 0.0007], ["Al", "2a", 0, 0, 0.0143], ["Al", "2a", 0, 0, 0.2553], ["Al", "2b", "1/3", "2/3", 0.2832], ["Al", "2b", "1/3", "2/3", 0.4466], ["Al", "2b", "1/3", "2/3", 0.5644], ["Al", "2b", "1/3", "2/3", 0.7271], ["Al", "6c", 0.1677, 0.8323, 0.8645], ["Al", "6c", 0.1693, 0.8307, 0.1463], ["O", "2a", 0, 0, 0.1048], ["O", "2a", 0, 0, 0.4027], ["O", "2b", "1/3", "2/3", 0.2005], ["O", "2b", "1/3", "2/3", 0.8097], ["O", "6c", 0.1547, 0.8453, 0.7026], ["O", "6c", 0.1556, 0.8444, 0.3067], ["O", "6c", 0.1811, 0.8189, 0.5059], ["O", "6c", 0.4965, 0.5035, 0.9047], ["O", "6c", 0.497, 0.503, 0.1064]], "relaxed_in": "r²SCAN", "starting_structure": "a calculated one from the Alexandria database"}, "values": {"electron_mass_mₑ": 0.45, "electron_masses_by_direction_mₑ": {"in the ab plane": 0.42, "along c": 0.54}, "electron_density_of_states_mass_mₑ": 0.45, "effective_density_of_conduction_states_at_300_K_per_cm3": 7.6e+18, "conduction_bottom_at": "Γ", "distance_to_the_next_conduction_band_eV": 0.08, "hole_mass_mₑ": 1.8, "hole_masses_by_direction_mₑ": {"in the ab plane": 1.2, "along c": "over 50"}, "hole_density_of_states_mass_mₑ": 2.6, "effective_density_of_valence_states_at_300_K_per_cm3": 1.1e+20, "valence_top_at": "Γ", "distance_to_the_next_valence_band_eV": 0.0}, "ground_state": {"method": "r²SCAN", "program": "dft", "energy_above_hull_meV_per_atom": 2, "magnetic_order": "none"}, "notes_on_the_results": {"notes": ["Holes, whose edge lies at Γ: 1.17 mₑ in the ab plane and 3200 along c, with a harmonic mean of 1.76. Their density-of-states mass, with all bands and valleys, is 2.60 mₑ. Two bands meet at the edge."]}, "run_times": {"this_property": ["r²SCAN single point with band energies, 7 runs (64 atoms, 32 k-points): from 17 s (bands at 1 k-point) to 3.0 min (bands at 320 k-points) on 16 vCPUs (AMD EPYC), summing to 8.5 min.", "BoltzTraP2, band interpolation and Boltzmann transport (64 atoms, 8 bands, 107 irreducible k-points): 7 s on 4 vCPUs (Intel Xeon).", "Together these used 2.3 vCPU-hours."]}}